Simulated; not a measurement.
{"formula": "BaSn2Bi", "space_group": "Cmcm", "property": "Mössbauer parameters", "of": {"nucleus": "119Sn"}, "method": {"name": "r²SCAN+rVV10", "program": "dft", "known_error": "In our tests its isomer shifts missed 27 measured ones by 0.12 mm/s on average, and its splittings were typically a quarter off, and too large for tin(II)."}, "notes": ["The parameters are for atoms at rest. Velocities are for the γ ray of 23.87 keV. The splitting has the sign of eQVzz, for the excited level's tabulated quadrupole moment Q of −132 mb (Stone, IAEA, INDC(NDS)-0833, 2021).", "The isomer shift is against CaSnO₃ or SnO₂, from the density at the nucleus by a straight line that is fitted to the measured shifts of 27 sites. How well it ranks similar crystals hasn't been tested.", "Spin–orbit coupling is left out, which can move the gradients at and beside Sn and Bi. In our tests it moved some heavy elements' by next to nothing, and Bi's in Bi₂Se₃ by over half."], "structure": {"cell": {"a": 7.284, "b": 7.012, "c": 10.25}, "sites": [["Ba", "4a", 0, 0, 0], ["Sn", "8g", 0.2092, 0.3109, 0.25], ["Bi", "4b", 0, 0.5, 0]], "relaxed_in": "r²SCAN+rVV10", "starting_structure": "a calculated one from the Alexandria database"}, "values": {"sites": {"Sn": {"isomer_shift_mm_per_s": 2.66, "quadrupole_splitting_mm_per_s": 1.24, "Vzz_1e21_V_per_m2": -14.2, "asymmetry": 0.55, "Vzz_axis": "at 26° to its shortest bond (to Sn)"}}}, "ground_state": {"method": "r²SCAN+rVV10", "program": "dft", "energy_above_hull_meV_per_atom": 113, "magnetic_order": "none"}, "notes_on_the_results": {"notes": ["By Löwdin's projections, Sn's valence shell holds 1.58 s and 2.40 p electrons, of which the p orbital along the axis of Vzz holds 0.89 electrons, and the two across it 0.75 each on average. These counts move charge from anions to cations, so they compare only between sites with like neighbours, and to about 0.03 electron. In our tests an imbalance of under 0.2 electron followed the gradient poorly. In a few test crystals an s electron was worth about +3.6 mm/s of shift, and a p electron −0.4.", "The remaining notes are on the crystal's structure and ground state.", "Another structure of this formula, one from the Materials Project in space group Cm, lies 79 meV per atom below the crystal."]}, "run_times": {"this_property": ["r²SCAN+rVV10 single point with electric field gradients, 2 runs (8 atoms): 18 s (784 k-points) and 25 s (1,536 k-points) on 16 vCPUs (Intel Xeon).", "r²SCAN+rVV10 single point (8 atoms, 392 k-points): 25 s on 16 vCPUs (Intel Xeon).", "Together these used 18 vCPU-minutes."]}}